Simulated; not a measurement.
{"formula": "Ca2Y2Au3", "space_group": "R-3m", "property": "optical response and colour of a metal", "method": {"name": "r²SCAN", "program": "dft", "known_error": "In our tests on 21 metals, its reflectance near 633 nm missed the measured one by 4 percentage points in the median, but by 19 to 28 in copper, TiN and AuAl₂, and in an earlier test by 38 in VN."}, "notes": ["The spectrum is that of independent particles, without local fields or spin–orbit coupling. The free electrons' damping isn't calculated, but taken as 0.1 eV. The transitions between bands are smeared by 0.1 eV, and their lifetimes, which would smooth peaks and dips, are left out.", "A reflectance is a flat surface's at normal incidence, and the colour is that of its mirror reflection in daylight. They and ε are means over polarisations. The film is free-standing and has that mean ε, and the sunlight is AM1.5G. The sphere is far smaller than the wavelength, and a value for a range is a mean over photon energy.", "r²SCAN puts the filled d bands of Au too high, so any transitions from them begin too low, in a true metal by some tenths of an eV.", "The lowest plasmon is taken as the first energy at which ε₁ rises through zero with an ε₂ under 2, or under 5 if that zero is sharp. The strongest peak of energy loss can lie far higher."], "values": {"unscreened_plasma_energy_of_free_electrons_eV": 3.5, "least_unscreened_plasma_energy_over_polarisations_eV": 3.04, "polarisation_of_plasmon_and_onset": "along c", "lowest_plasmon_eV": 3.28, "interband_onset_eV": null, "width_of_clear_window_above_plasmon_eV": 0.0, "reflectance_percent": {"450 nm": 38, "550 nm": 63, "633 nm": 70, "650 nm": 71}, "permittivity_at_633_nm": {"ε1": -9.6, "ε2": 7.5}, "interband_ε2": {"0.5 eV": 63, "0.75 eV": 54, "1 eV": 39, "1.25 eV": 27, "1.5 eV": 18, "2 eV": 6.9, "3 eV": 3.1, "5 eV": 5.4}, "plasmonic_quality_−ε1/ε2_at_633_nm": 1.3, "colour_CIELAB": {"L*": 83, "a*": -2, "b*": 21, "C*": 21}, "sunlight_absorbed_by_an_opaque_piece_percent": 36, "daylight_through_a_10_nm_film_percent": 53, "width_of_hyperbolic_range_eV": 0.0, "absorption_of_a_small_sphere_in_water_um2_per_um3": {"400 to 700 nm": 44, "700 to 1350 nm": 4.9}, "mean_interband_ε2_from_800_to_2500_nm": 39}, "structure": {"cell": {"a": 5.057, "c": 24.834}, "sites": [["Ca", "6c", 0, 0, 0.3733], ["Y", "6c", 0, 0, 0.123], ["Au", "3a", 0, 0, 0], ["Au", "6c", 0, 0, 0.2402]], "relaxed_in": "r²SCAN", "starting_structure": "a calculated one from the Alexandria database"}, "ground_state": {"method": "r²SCAN", "program": "dft", "energy_above_hull_meV_per_atom": 97, "magnetic_order": "none"}, "notes_on_the_results": {"notes": ["The free electrons' plasma energy is 3.50 eV (3.0 across c and 4.3 along c). The plasmon is given for light polarised along c, where the crystal conducts best. With the transitions between bands, the lowest plasmon lies at 3.28 eV, where that polarisation's ε₁ rises through zero and ε₂, with the free electrons' part, is 2.3. With such a loss a zero counts only if its width is under a fifth of its energy, and this one's width is 0.49 eV. By axis, the lowest plasmons are: none under 8 eV (a zero at 2.92 eV is too damped) across c and 3.28 eV along c.", "Up to 8 eV, the mean ε₂ of the transitions between bands has a local peak of 6.6 at 4.7 eV. For light polarised along c, the ε₂ of the transitions between bands is already over 1 at 0.3 eV, the lowest energy that is looked at, so no onset is given. It is over 1 at the plasmon, so no clear window, in which it would stay under 1, opens there.", "At 633 nm, by axis, ε is −7.6 + 6.8i across c and −13 + 8.7i along c. Depending on the polarisation, it reflects 66% across c and 77% along c, a contrast of 10 points by the unrounded values.", "Between 0.5 and 5 eV, a small sphere of it in water absorbs with its most prominent peak at 2.64 eV, where its cross-section for each volume is 69 μm² per μm³ and ε is −3.9 + 3.5i for the polarisation that absorbs most. The sphere's plasmon needs ε₁ near −3.5 and a small ε₂.", "From 2.92 eV to 3.27 eV, ε₁ is negative for one polarisation and positive for another, and that is the widest of several such stretches. But to count as hyperbolic it has to be larger in size than ε₂ in both, and no such range is 0.05 eV wide. Within that stretch it comes nearest at 3.15 eV, where ε is 1.5 + 3.0i across c and −1.2 + 2.5i along c."]}, "run_times": {"this_property": ["r²SCAN single point with independent-particle optics (7 atoms, 392 k-points, 122 bands, k·p interpolation between the k-points): 1.9 min on 4 vCPUs (Intel Xeon)."]}}